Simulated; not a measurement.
{"formula": "Ba2ZnN2", "space_group": "I4/mmm", "property": "surface energy and band edges", "of": {"face": "(0 0 1)", "termination": "Ba, with N at 0.19 Å beneath it as cut"}, "method": {"name": "r²SCAN on a slab", "program": "dft", "known_error": "We haven't tested such a face's values against measurement."}, "notes": ["Those differ slightly, which adds to the error of any difference between the runs, and can by itself fail a check.", "The surface stress is rough: in our test on one face of a metal, it went from 0.8 to 1.9 N/m with the mesh and the thickness.", "The cut breaks 11.5 Ba–N (2.63 Å) bonds per nm², for the two new faces together.", "The slab is bare and stoichiometric. A learned potential (PET-OMat) chose its cut and starting positions, from which r²SCAN relaxed it, with its middle held. A reconstruction may have been missed."], "caution": "Some of these results are doubtful; see the notes after them.", "structure": {"cell": {"a": 4.175, "c": 12.904}, "sites": [["Ba", "4e", 0, 0, 0.3444], ["Zn", "2a", 0, 0, 0], ["N", "4e", 0, 0, 0.1409]], "relaxed_in": "r²SCAN", "starting_structure": "a measured one from the Crystallography Open Database", "slab": {"atoms": 30, "thickness_A": 19.4, "surface_cell": {"a": 4.18, "b": 8.35, "gamma": 90.0}}}, "values": {"surface_energy_J_per_m2": 0.65, "ionisation_energy_eV": null, "electron_affinity_eV": null, "tensile_surface_stress_averaged_over_directions_N_per_m": 1.1, "outer_atoms_move_out_from_slab_middle_A": {"Ba": 0.23}}, "ground_state": {"method": "r²SCAN", "program": "dft", "energy_above_hull_meV_per_atom": 0, "magnetic_order": "none"}, "notes_on_the_results": {"notes": ["The slab holds its electrons so weakly that some spill across the vacuum. So its levels are unreliable, and aren't given as values.", "Relaxing doubles the face's cell.", "The face has states of its own at the Fermi level. Moments or a larger reconstruction could open a gap and lower the energy.", "The remaining notes are on the crystal's structure and ground state.", "At its size, the gap in r²SCAN is typically 20 to 40% too narrow, by our tests, and can be under half the real one."]}, "run_times": {"this_property": ["The learned potential PET-OMat, first guess at the structure, which DFT may not use (5 atoms): 9 s on 4 vCPUs (AMD EPYC).", "The learned potential PET-OMat, screening and relaxations of candidate slabs, 3 runs (at most 128 atoms): from 24 s (1 face) to 2.4 min (13 faces) on 16 vCPUs, summing to 3.4 min.", "r²SCAN relaxation in a fixed cell, 7 runs (cell with vacuum): from 14 s (25 atoms, 16 k-points, 4 steps) to 55 s (30 atoms, 45 k-points, 4 steps) on 16 vCPUs (AMD EPYC), summing to 3.1 min.", "r²SCAN single point, 6 runs: from 11 s (5 atoms, 300 k-points) to 38 s (20 atoms, 28 k-points, cell with vacuum) on 4 vCPUs (AMD EPYC), summing to 2.2 min.", "r²SCAN single point, 3 runs: from 18 s (35 atoms, 25 k-points, cell with vacuum) to 35 s (10 atoms, 1,001 k-points) on 16 vCPUs (AMD EPYC), summing to 73 s.", "r²SCAN single point with band energies, 2 runs (cell with vacuum): 37 s (35 atoms, 25 k-points, bands at 26 k-points) and 52 s (30 atoms, 28 k-points, bands at 32 k-points) on 16 vCPUs (AMD EPYC).", "r²SCAN single point with band energies (5 atoms, 147 k-points, bands at 1 k-point): 5 s on 4 vCPUs (AMD EPYC).", "HSE06 single point with band energies (5 atoms, 147 k-points, bands at 1 k-point): 14 s on 16 vCPUs (AMD EPYC).", "HSE06 single point, 2 runs (cell with vacuum): 3.9 min (25 atoms, 9 k-points) and 7.6 min (20 atoms, 16 k-points) on 16 vCPUs (AMD EPYC).", "r²SCAN single point, 2 runs (91 k-points, cell with vacuum): 47 s (20 atoms) and 79 s (30 atoms) on 16 vCPUs (AMD EPYC).", "r²SCAN single point with band energies (30 atoms, 91 k-points, bands at 35 k-points, cell with vacuum): 2.1 min on 16 vCPUs (AMD EPYC).", "Together these used 6.8 vCPU-hours.", "These runs were for 3 cuts of its faces together."]}}